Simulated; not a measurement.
{"material": "amorphous Lu₀.₇Ga₀.₃O₁.₀₉N₀.₂₇ on Si", "family": "amorphous insulators on silicon, germanium and other cubic channels", "design": {"channel": "Si", "host": "Lu", "guest": "Ga", "share": 0.3, "nitrogen": 0.2}, "what": "one periodic stack of amorphous Lu₀.₇Ga₀.₃O₁.₀₉N₀.₂₇ and Si(001), with two interfaces", "formula": "Ga15Lu35N16O67Si88", "method": "A stack is periodic, with two abrupt interfaces on Si(001), and has no native oxide, interlayer, hydrogen or fixed charge. The insulator has just enough extra anions to take the electrons of the faces' cut bonds. The insulator was melted and quenched between the faces by the learned potential PET-MAD, with every mass set to 25 u, under restraints that keep the channel whole, its back bonds free of anions, the anions apart and the film unpolarised. Then r²SCAN relaxed it for up to about eight steps at one k-point, with the channel's inner planes held, and lined up the two sides by the potentials at their atoms. The insulator's edges are medians over 6 cells of the glass alone, which PET-MAD quenched and r²SCAN relaxed. They are from PBE0 with 1/ε∞ of exact exchange, in one snapshot of PET-MAD's zero-point and 300 K vibrations. The channel's edges are HSE06's at r²SCAN's lattice, with the valence edge raised as spin–orbit coupling raises r²SCAN's. The code is our DFT code, but for the channel's lattice and spin–orbit shift and the glass's ε∞, which are VASP's.", "check_against_measurements": {"summary": "This method failed its check, against internal photoemission from one group on 12 channels and photoemission from seven groups on silicon. Between channels, a change in the insulator's conduction edge over the channel's valence edge was 0.68 eV off (root mean square), where 0.5 was allowed and predicting no change gives 0.70. A change of insulator was 0.69 eV off for electrons, against 0.64, and 0.87 for holes, against 0.92. Without silica, both were about twice as far off as predicting no change. Against internal photoemission, the conduction edges of insulators other than silica lay 0.5 eV too low on silicon, on average, and 0.5 eV too high on germanium. Barriers for holes were 0.7 eV too high on average, and Al₂O₃'s and HfO₂'s on silicon 0.9 to 2.3 eV too high. Nine of the alloy channels weren't compared, SiGe among them. The channel's gap, which the barrier for electrons subtracts, is unchecked, as are the density, the permittivity and the bonds.", "properties": {}}, "caveats": ["The potential feels no long-range field, and it sets where the ions near the interface end up, and so the interface's dipole. Melting eight pairs again in r²SCAN moved their mean barriers by up to 0.7 eV, and the standard errors leave that out.", "A stack has a gap if r²SCAN gives it over 0.3 eV at its one k-point. The others are averaged in, and the mean is unsound if they are the majority.", "By our own rule, a cell is partly crystallised if its cations' strongest Bragg peak is over half a perfect crystal's. Glassy ones have 0.15 to 0.4 of it, and some lie between.", "The hybrid's gaps of these glasses can miss those of real films by about 2 eV either way. Silica's is 9.9 eV against a measured 8.9 (Afanas'ev and Stesmans, 2000)."], "against_photoemission": "This very pair wasn't compared. In the check's Lu₂O₃ on Si, the insulator's conduction edge over the channel's valence edge is 0.32 eV below one group's measured value, and the barrier for holes is 0.57 eV above what follows from that group's gap of the insulator. Nitrogen moves the valence edge, and this design may miss by another amount.", "this_stack": {"electron_barrier_ev": 1.149, "hole_barrier_ev": 1.928, "r2scan_gap_at_one_k_point_ev": 0.021}, "mean_of_all_stacks": {"electron_barrier_ev": 1.0, "hole_barrier_ev": 2.075, "percent_with_a_gap": 60.0}, "partly_crystallised": false, "strongest_bragg_peak_of_the_cations": 0.185, "mean_atom_of_the_channel_faces": {"bonds_to_insulator_anions": 1.875, "bonds_to_insulator_cations": 0.125, "bonds_along_the_face": 0.0, "share_with_under_four_bonds": 0.062}, "largest_force_left_ev_angstrom": 0.13, "quench_ps": 14.1, "structure_from_learned_potential": {"lattice_angstrom": [[10.88, 0.0, 0.0], [0.0, 10.88, 0.0], [0.0, 0.0, 31.261]], "sites_fractional": [["Si", 0.9867, 0.9688, 0.4342], ["Si", 0.2611, 0.2785, 0.4432], ["Si", 0.0521, 0.5331, 0.4464], ["Si", 0.248, 0.7434, 0.4239], ["Si", 0.4582, 0.9532, 0.4342], ["Si", 0.767, 0.2558, 0.4222], ["Si", 0.4884, 0.4643, 0.4435], ["Si", 0.7633, 0.7769, 0.4365], ["Si", 0.1305, 0.385, 0.3958], ["Si", 0.3619, 0.1218, 0.3968], ["Si", 0.119, 0.8702, 0.3857], ["Si", 0.3856, 0.6081, 0.3928], ["Si", 0.6168, 0.3723, 0.3906], ["Si", 0.8863, 0.1138, 0.3889], ["Si", 0.6191, 0.8716, 0.3907], ["Si", 0.8803, 0.6199, 0.401], ["Si", 0.0061, 0.2562, 0.3498], ["Si", 0.2477, 0.0023, 0.3479], ["Si", 0.9907, 0.74, 0.3481], ["Si", 0.2526, 0.4975, 0.3481], ["Si", 0.492, 0.2413, 0.3495], ["Si", 0.7463, 0.9986, 0.3475], ["Si", 0.499, 0.7433, 0.3481], ["Si", 0.7535, 0.5018, 0.3515], ["Si", 0.125, 0.125, 0.3045], ["Si", 0.375, 0.375, 0.3045], ["Si", 0.125, 0.625, 0.3045], ["Si", 0.375, 0.875, 0.3045], ["Si", 0.625, 0.125, 0.3045], ["Si", 0.875, 0.375, 0.3045], ["Si", 0.625, 0.625, 0.3045], ["Si", 0.875, 0.875, 0.3045], ["Si", 0.0, 0.0, 0.261], ["Si", 0.25, 0.25, 0.261], ["Si", 0.0, 0.5, 0.261], ["Si", 0.25, 0.75, 0.261], ["Si", 0.5, 0.0, 0.261], ["Si", 0.75, 0.25, 0.261], ["Si", 0.5, 0.5, 0.261], ["Si", 0.75, 0.75, 0.261], ["Si", 0.125, 0.375, 0.2175], ["Si", 0.375, 0.125, 0.2175], ["Si", 0.125, 0.875, 0.2175], ["Si", 0.375, 0.625, 0.2175], ["Si", 0.625, 0.375, 0.2175], ["Si", 0.875, 0.125, 0.2175], ["Si", 0.625, 0.875, 0.2175], ["Si", 0.875, 0.625, 0.2175], ["Si", 0.0, 0.25, 0.174], ["Si", 0.25, 0.0, 0.174], ["Si", 0.0, 0.75, 0.174], ["Si", 0.25, 0.5, 0.174], ["Si", 0.5, 0.25, 0.174], ["Si", 0.75, 0.0, 0.174], ["Si", 0.5, 0.75, 0.174], ["Si", 0.75, 0.5, 0.174], ["Si", 0.125, 0.125, 0.1305], ["Si", 0.375, 0.375, 0.1305], ["Si", 0.125, 0.625, 0.1305], ["Si", 0.375, 0.875, 0.1305], ["Si", 0.625, 0.125, 0.1305], ["Si", 0.875, 0.375, 0.1305], ["Si", 0.625, 0.625, 0.1305], ["Si", 0.875, 0.875, 0.1305], ["Si", 0.9988, 0.9997, 0.085], ["Si", 0.2519, 0.2506, 0.0875], ["Si", 0.9893, 0.5063, 0.087], ["Si", 0.2516, 0.7523, 0.087], ["Si", 0.4973, 0.0016, 0.0848], ["Si", 0.753, 0.249, 0.0851], ["Si", 0.5046, 0.4944, 0.0867], ["Si", 0.7464, 0.7565, 0.0865], ["Si", 0.1181, 0.3754, 0.0488], ["Si", 0.3786, 0.1356, 0.0406], ["Si", 0.1361, 0.8837, 0.0419], ["Si", 0.3755, 0.6195, 0.0466], ["Si", 0.6366, 0.3804, 0.0401], ["Si", 0.8657, 0.1156, 0.0395], ["Si", 0.6206, 0.8742, 0.0409], ["Si", 0.8675, 0.6362, 0.0411], ["Si", 0.0171, 0.2322, 0.0046], ["Si", 0.2353, 0.0341, 0.9953], ["Si", 0.0248, 0.7397, 0.0019], ["Si", 0.2234, 0.5174, 0.0056], ["Si", 0.524, 0.2441, 0.9967], ["Si", 0.7163, 0.0136, 0.9904], ["Si", 0.5089, 0.7246, 0.0002], ["Si", 0.7196, 0.5407, 0.9937], ["Lu", 0.2633, 0.2267, 0.7638], ["O", 0.3261, 0.0658, 0.5526], ["O", 0.9823, 0.3011, 0.9594], ["N", 0.7555, 0.9573, 0.9424], ["Lu", 0.7246, 0.4463, 0.6221], ["Ga", 0.8603, 0.6441, 0.6655], ["Ga", 0.8329, 0.5143, 0.9255], ["O", 0.6998, 0.761, 0.483], ["O", 0.5835, 0.1952, 0.8211], ["Lu", 0.4079, 0.1607, 0.5045], ["N", 0.7708, 0.4917, 0.5521], ["N", 0.4585, 0.5421, 0.6877], ["N", 0.352, 0.8418, 0.4503], ["O", 0.7563, 0.0595, 0.6479], ["O", 0.0254, 0.2182, 0.5571], ["Lu", 0.076, 0.413, 0.6827], ["O", 0.9402, 0.3438, 0.7239], ["Lu", 0.5316, 0.3666, 0.7924], ["Lu", 0.0935, 0.8995, 0.6465], ["Lu", 0.8469, 0.5166, 0.815], ["N", 0.7716, 0.9758, 0.8406], ["O", 0.0227, 0.0197, 0.6943], ["O", 0.4668, 0.778, 0.6374], ["O", 0.439, 0.281, 0.6387], ["O", 0.0913, 0.1368, 0.7788], ["O", 0.5567, 0.9823, 0.5895], ["O", 0.1445, 0.2853, 0.8883], ["O", 0.4599, 0.7001, 0.885], ["O", 0.2293, 0.5637, 0.8712], ["Ga", 0.846, 0.8339, 0.8134], ["O", 0.4871, 0.3096, 0.952], ["O", 0.2022, 0.7346, 0.7853], ["O", 0.2749, 0.4108, 0.7918], ["O", 0.3069, 0.0443, 0.7319], ["Lu", 0.9299, 0.2424, 0.8908], ["O", 0.012, 0.0675, 0.8924], ["O", 0.2356, 0.8896, 0.8717], ["O", 0.5295, 0.5328, 0.5848], ["O", 0.119, 0.6247, 0.9974], ["O", 0.1473, 0.6543, 0.4524], ["Ga", 0.4595, 0.0669, 0.8325], ["O", 0.7414, 0.2014, 0.8976], ["N", 0.8915, 0.8077, 0.6492], ["N", 0.9258, 0.5001, 0.6341], ["O", 0.6849, 0.6411, 0.6466], ["Lu", 0.5736, 0.1669, 0.6084], ["O", 0.7405, 0.8076, 0.5711], ["O", 0.4196, 0.7531, 0.7312], ["O", 0.6161, 0.1278, 0.9851], ["O", 0.2339, 0.8403, 0.5379], ["Lu", 0.3255, 0.1463, 0.671], ["O", 0.0296, 0.5713, 0.8054], ["O", 0.8034, 0.295, 0.4687], ["O", 0.7231, 0.4021, 0.7776], ["Ga", 0.4939, 0.3726, 0.6866], ["O", 0.176, 0.56, 0.7114], ["N", 0.9441, 0.8561, 0.764], ["N", 0.5964, 0.6183, 0.9753], ["O", 0.277, 0.0148, 0.9459], ["Lu", 0.8768, 0.1255, 0.5906], ["O", 0.5603, 0.5062, 0.4881], ["Lu", 0.6498, 0.9362, 0.5275], ["Lu", 0.7153, 0.3084, 0.5282], ["N", 0.7616, 0.1014, 0.745], ["Lu", 0.0367, 0.6807, 0.7467], ["Ga", 0.1138, 0.3979, 0.9332], ["Ga", 0.7844, 0.421, 0.7209], ["Ga", 0.685, 0.0595, 0.797], ["O", 0.5235, 0.2694, 0.5439], ["O", 0.752, 0.5353, 0.8746], ["O", 0.5316, 0.9737, 0.7902], ["Lu", 0.5923, 0.6218, 0.8468], ["Lu", 0.8479, 0.938, 0.7094], ["N", 0.5094, 0.0426, 0.8894], ["Lu", 0.3997, 0.8761, 0.9108], ["Lu", 0.3996, 0.4454, 0.5381], ["O", 0.5021, 0.7983, 0.5389], ["N", 0.386, 0.3599, 0.4638], ["O", 0.4132, 0.7977, 0.9705], ["Lu", 0.125, 0.9579, 0.7491], ["O", 0.199, 0.2744, 0.6965], ["O", 0.9833, 0.6871, 0.5587], ["N", 0.6728, 0.3337, 0.6835], ["Lu", 0.1773, 0.6519, 0.5564], ["Ga", 0.116, 0.3346, 0.5255], ["O", 0.7535, 0.0999, 0.5401], ["O", 0.9822, 0.4687, 0.9016], ["Lu", 0.6413, 0.6383, 0.5333], ["Ga", 0.9163, 0.5391, 0.5747], ["Lu", 0.9205, 0.2131, 0.772], ["O", 0.9917, 0.791, 0.9555], ["O", 0.9394, 0.3299, 0.8275], ["Ga", 0.9034, 0.8137, 0.5878], ["O", 0.2626, 0.9952, 0.6357], ["N", 0.2541, 0.4553, 0.9578], ["Ga", 0.6807, 0.1579, 0.695], ["O", 0.1212, 0.1319, 0.9902], ["O", 0.7393, 0.2703, 0.5963], ["Lu", 0.1347, 0.0467, 0.5339], ["O", 0.6576, 0.8475, 0.7075], ["O", 0.3373, 0.6174, 0.5175], ["N", 0.8327, 0.5911, 0.7229], ["O", 0.9494, 0.7758, 0.8579], ["Lu", 0.2013, 0.0857, 0.8845], ["O", 0.4457, 0.2899, 0.7369], ["O", 0.2081, 0.4431, 0.56], ["O", 0.5281, 0.0769, 0.678], ["Lu", 0.3686, 0.8969, 0.5888], ["Lu", 0.3241, 0.5908, 0.7644], ["Lu", 0.2972, 0.6984, 0.6771], ["O", 0.1512, 0.8059, 0.7028], ["Ga", 0.3667, 0.7794, 0.5051], ["Lu", 0.3868, 0.5286, 0.9108], ["O", 0.3124, 0.1429, 0.8277], ["Lu", 0.1306, 0.4256, 0.8374], ["O", 0.0389, 0.4677, 0.4933], ["O", 0.05, 0.0066, 0.4773], ["Lu", 0.4771, 0.9378, 0.7277], ["Lu", 0.6577, 0.8626, 0.6359], ["Lu", 0.1412, 0.7295, 0.8488], ["N", 0.208, 0.2208, 0.4912], ["Lu", 0.6237, 0.6671, 0.7349], ["Ga", 0.5152, 0.6128, 0.6368], ["O", 0.5212, 0.0132, 0.4782], ["O", 0.2156, 0.7337, 0.6165], ["O", 0.7295, 0.6971, 0.8025], ["O", 0.9965, 0.9604, 0.5828], ["Ga", 0.6859, 0.0233, 0.8925], ["O", 0.8675, 0.8828, 0.4452], ["O", 0.5126, 0.5688, 0.7861], ["Lu", 0.5611, 0.254, 0.8927], ["O", 0.5047, 0.4311, 0.8635], ["Lu", 0.9216, 0.9027, 0.9084]]}, "structure_after_r2scan": {"lattice_angstrom": [[10.88, 0.0, 0.0], [0.0, 10.88, 0.0], [0.0, 0.0, 31.261]], "sites_fractional": [["Si", 0.9899, 0.9686, 0.4346], ["Si", 0.2631, 0.2809, 0.444], ["Si", 0.0533, 0.5341, 0.4456], ["Si", 0.2498, 0.7435, 0.4236], ["Si", 0.4585, 0.9548, 0.4339], ["Si", 0.7708, 0.2587, 0.4225], ["Si", 0.4926, 0.4665, 0.4441], ["Si", 0.7638, 0.7793, 0.4366], ["Si", 0.1319, 0.3842, 0.3954], ["Si", 0.3616, 0.1235, 0.3966], ["Si", 0.1203, 0.8705, 0.3857], ["Si", 0.3884, 0.6079, 0.3931], ["Si", 0.6192, 0.3739, 0.3907], ["Si", 0.8888, 0.1141, 0.3895], ["Si", 0.6193, 0.8726, 0.3904], ["Si", 0.8801, 0.6208, 0.4011], ["Si", 0.0062, 0.2564, 0.3496], ["Si", 0.2481, 0.0025, 0.3478], ["Si", 0.9912, 0.7408, 0.3483], ["Si", 0.2538, 0.499, 0.3483], ["Si", 0.4932, 0.2424, 0.3496], ["Si", 0.7473, 0.9995, 0.3477], ["Si", 0.499, 0.7437, 0.3481], ["Si", 0.7545, 0.5026, 0.351], ["Si", 0.125, 0.125, 0.3045], ["Si", 0.375, 0.375, 0.3045], ["Si", 0.125, 0.625, 0.3045], ["Si", 0.375, 0.875, 0.3045], ["Si", 0.625, 0.125, 0.3045], ["Si", 0.875, 0.375, 0.3045], ["Si", 0.625, 0.625, 0.3045], ["Si", 0.875, 0.875, 0.3045], ["Si", 0.0, 0.0, 0.261], ["Si", 0.25, 0.25, 0.261], ["Si", 0.0, 0.5, 0.261], ["Si", 0.25, 0.75, 0.261], ["Si", 0.5, 0.0, 0.261], ["Si", 0.75, 0.25, 0.261], ["Si", 0.5, 0.5, 0.261], ["Si", 0.75, 0.75, 0.261], ["Si", 0.125, 0.375, 0.2175], ["Si", 0.375, 0.125, 0.2175], ["Si", 0.125, 0.875, 0.2175], ["Si", 0.375, 0.625, 0.2175], ["Si", 0.625, 0.375, 0.2175], ["Si", 0.875, 0.125, 0.2175], ["Si", 0.625, 0.875, 0.2175], ["Si", 0.875, 0.625, 0.2175], ["Si", 0.0, 0.25, 0.174], ["Si", 0.25, 0.0, 0.174], ["Si", 0.0, 0.75, 0.174], ["Si", 0.25, 0.5, 0.174], ["Si", 0.5, 0.25, 0.174], ["Si", 0.75, 0.0, 0.174], ["Si", 0.5, 0.75, 0.174], ["Si", 0.75, 0.5, 0.174], ["Si", 0.125, 0.125, 0.1305], ["Si", 0.375, 0.375, 0.1305], ["Si", 0.125, 0.625, 0.1305], ["Si", 0.375, 0.875, 0.1305], ["Si", 0.625, 0.125, 0.1305], ["Si", 0.875, 0.375, 0.1305], ["Si", 0.625, 0.625, 0.1305], ["Si", 0.875, 0.875, 0.1305], ["Si", 0.9984, 1.0, 0.0852], ["Si", 0.2505, 0.2515, 0.0876], ["Si", 0.9905, 0.5059, 0.0876], ["Si", 0.2514, 0.7528, 0.0868], ["Si", 0.4963, 0.003, 0.0855], ["Si", 0.7523, 0.2493, 0.0854], ["Si", 0.5047, 0.4953, 0.0869], ["Si", 0.7466, 0.756, 0.0867], ["Si", 0.1179, 0.3765, 0.0485], ["Si", 0.3775, 0.1363, 0.0412], ["Si", 0.135, 0.8845, 0.0421], ["Si", 0.374, 0.6177, 0.0467], ["Si", 0.6354, 0.3808, 0.0408], ["Si", 0.8643, 0.1156, 0.0398], ["Si", 0.6202, 0.8762, 0.0423], ["Si", 0.8702, 0.6356, 0.0423], ["Si", 0.015, 0.2329, 0.005], ["Si", 0.234, 0.0359, 0.9968], ["Si", 0.0242, 0.7407, 0.0027], ["Si", 0.2218, 0.5181, 0.0049], ["Si", 0.5233, 0.244, 0.9979], ["Si", 0.7142, 0.0139, 0.9912], ["Si", 0.5097, 0.7273, 0.0014], ["Si", 0.7232, 0.5407, 0.9956], ["Lu", 0.2655, 0.2241, 0.7635], ["O", 0.3323, 0.0687, 0.5523], ["O", 0.9796, 0.2993, 0.9591], ["N", 0.7522, 0.9577, 0.943], ["Lu", 0.7322, 0.4463, 0.6225], ["Ga", 0.8604, 0.6486, 0.664], ["Ga", 0.8324, 0.5153, 0.9268], ["O", 0.6994, 0.7639, 0.4828], ["O", 0.5791, 0.2019, 0.8209], ["Lu", 0.4117, 0.1639, 0.5043], ["N", 0.7758, 0.4944, 0.5521], ["N", 0.4711, 0.5481, 0.6884], ["N", 0.3529, 0.8433, 0.4495], ["O", 0.7599, 0.0617, 0.6474], ["O", 0.0288, 0.2204, 0.5578], ["Lu", 0.0772, 0.4168, 0.6844], ["O", 0.94, 0.3498, 0.7261], ["Lu", 0.5186, 0.3745, 0.7926], ["Lu", 0.0959, 0.9045, 0.648], ["Lu", 0.8445, 0.5131, 0.8167], ["N", 0.7707, 0.9837, 0.8406], ["O", 0.0263, 0.0193, 0.6969], ["O", 0.4727, 0.7845, 0.6395], ["O", 0.4395, 0.287, 0.6386], ["O", 0.0974, 0.1321, 0.7805], ["O", 0.561, 0.9869, 0.5887], ["O", 0.1447, 0.2883, 0.8876], ["O", 0.4578, 0.7033, 0.887], ["O", 0.2291, 0.5679, 0.8666], ["Ga", 0.8418, 0.8391, 0.8141], ["O", 0.4855, 0.3088, 0.9532], ["O", 0.1913, 0.7529, 0.7869], ["O", 0.2796, 0.4097, 0.792], ["O", 0.3093, 0.045, 0.7313], ["Lu", 0.9257, 0.2429, 0.8905], ["O", 0.0113, 0.0707, 0.8936], ["O", 0.2301, 0.8905, 0.8737], ["O", 0.5257, 0.5396, 0.5837], ["O", 0.121, 0.6278, 0.9974], ["O", 0.1477, 0.6552, 0.4508], ["Ga", 0.4597, 0.0685, 0.8322], ["O", 0.7379, 0.2036, 0.8985], ["N", 0.8954, 0.8125, 0.6488], ["N", 0.9326, 0.502, 0.6341], ["O", 0.6937, 0.6461, 0.6388], ["Lu", 0.5736, 0.1719, 0.608], ["O", 0.7463, 0.8148, 0.5699], ["O", 0.4125, 0.7569, 0.7336], ["O", 0.6149, 0.1278, 0.9859], ["O", 0.2382, 0.8442, 0.5381], ["Lu", 0.3273, 0.1502, 0.6708], ["O", 0.0274, 0.5713, 0.8048], ["O", 0.8096, 0.3056, 0.4679], ["O", 0.7086, 0.4219, 0.7768], ["Ga", 0.4987, 0.3774, 0.6865], ["O", 0.1789, 0.5617, 0.7145], ["N", 0.9421, 0.858, 0.7651], ["N", 0.6035, 0.6249, 0.9785], ["O", 0.2759, 0.0175, 0.9472], ["Lu", 0.8767, 0.1256, 0.5882], ["O", 0.5639, 0.5087, 0.4886], ["Lu", 0.6516, 0.9399, 0.527], ["Lu", 0.7158, 0.3145, 0.5271], ["N", 0.763, 0.1054, 0.7449], ["Lu", 0.0271, 0.6815, 0.7464], ["Ga", 0.1098, 0.3971, 0.9333], ["Ga", 0.7828, 0.4254, 0.7215], ["Ga", 0.684, 0.0674, 0.7968], ["O", 0.5247, 0.2733, 0.5437], ["O", 0.7483, 0.532, 0.8759], ["O", 0.5326, 0.9782, 0.7891], ["Lu", 0.5908, 0.6243, 0.8489], ["Lu", 0.8499, 0.9399, 0.7102], ["N", 0.5072, 0.0435, 0.8894], ["Lu", 0.3967, 0.8795, 0.912], ["Lu", 0.4005, 0.4495, 0.5384], ["O", 0.5037, 0.8006, 0.5392], ["N", 0.3885, 0.3625, 0.4628], ["O", 0.4139, 0.8005, 0.972], ["Lu", 0.1318, 0.95, 0.7516], ["O", 0.1967, 0.2743, 0.6972], ["O", 0.988, 0.6888, 0.5591], ["N", 0.677, 0.335, 0.6828], ["Lu", 0.1818, 0.6571, 0.558], ["Ga", 0.1178, 0.3374, 0.5256], ["O", 0.7571, 0.1036, 0.5364], ["O", 0.979, 0.4676, 0.9007], ["Lu", 0.6451, 0.6416, 0.535], ["Ga", 0.923, 0.5389, 0.5744], ["Lu", 0.9279, 0.2075, 0.7708], ["O", 0.9901, 0.7896, 0.956], ["O", 0.9352, 0.327, 0.8261], ["Ga", 0.9083, 0.8163, 0.5876], ["O", 0.2629, 0.0022, 0.6347], ["N", 0.2503, 0.4581, 0.9566], ["Ga", 0.6825, 0.1601, 0.6947], ["O", 0.1204, 0.1338, 0.9909], ["O", 0.7414, 0.2712, 0.5948], ["Lu", 0.1403, 0.0482, 0.5345], ["O", 0.6596, 0.8455, 0.708], ["O", 0.336, 0.6194, 0.5158], ["N", 0.8299, 0.5963, 0.7213], ["O", 0.9411, 0.7783, 0.8595], ["Lu", 0.2009, 0.0883, 0.8854], ["O", 0.4468, 0.2903, 0.7357], ["O", 0.2087, 0.4469, 0.5603], ["O", 0.5301, 0.0787, 0.6771], ["Lu", 0.3719, 0.8993, 0.5897], ["Lu", 0.3152, 0.605, 0.7699], ["Lu", 0.3015, 0.6957, 0.6784], ["O", 0.1505, 0.8028, 0.7029], ["Ga", 0.3699, 0.781, 0.5048], ["Lu", 0.3785, 0.5316, 0.9089], ["O", 0.3124, 0.1441, 0.8283], ["Lu", 0.1301, 0.4237, 0.8359], ["O", 0.0416, 0.4689, 0.4923], ["O", 0.0546, 0.0032, 0.4779], ["Lu", 0.4794, 0.938, 0.7265], ["Lu", 0.6628, 0.8682, 0.6357], ["Lu", 0.1319, 0.7342, 0.8501], ["N", 0.2102, 0.2229, 0.4916], ["Lu", 0.6257, 0.6682, 0.7389], ["Ga", 0.5233, 0.6184, 0.6368], ["O", 0.5215, 0.0147, 0.4776], ["O", 0.2251, 0.7385, 0.6173], ["O", 0.7275, 0.6997, 0.804], ["O", 0.001, 0.9629, 0.5825], ["Ga", 0.6837, 0.0259, 0.8927], ["O", 0.8695, 0.8835, 0.4448], ["O", 0.5034, 0.5788, 0.7892], ["Lu", 0.5575, 0.2571, 0.8931], ["O", 0.4992, 0.4342, 0.8646], ["Lu", 0.9204, 0.9063, 0.9101]]}, "definitions": "The barrier for holes is the channel's valence edge less the insulator's, and that for electrons is the insulator's conduction edge less the channel's. By our own rule, the glass's valence edge passes over one filled level for every 20 anions, which in oxides usually puts it 0.2 to 0.7 eV under the highest, and with nitrogen can put it further. Its conduction edge passes over up to as many empty levels that are spread over fewer than ten atoms.", "run_times": ["r²SCAN and HSE06 on the channel's crystal in our DFT code (8 atoms): 26 s on 16 vCPUs (Intel Xeon).", "melt, quench and vibrations of the glass with PET-MAD, 6 runs (111 atoms): 1,173 to 3,582 s each on 4 vCPUs (AMD EPYC, Intel Xeon).", "r²SCAN relaxation of the glass in our DFT code, 6 runs (111 atoms): 244 to 624 s each on 16 vCPUs (AMD EPYC, Intel Xeon).", "levels of the glass in our DFT code, once with HSE06 and twice with dielectric-dependent PBE0, 6 runs (111 atoms): 825 to 2,469 s each on 16 vCPUs (Intel Xeon).", "melt and quench of the insulator on the channel with PET-MAD, 10 runs (221 atoms): 645 to 1,424 s each on 16 vCPUs (AMD EPYC, Intel Xeon).", "r²SCAN relaxation of the stack in our DFT code, 10 runs (221 atoms): 198 to 545 s each on 16 vCPUs (AMD EPYC, Intel Xeon)."]}